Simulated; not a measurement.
{"film": "amorphous Ga–Zn oxide (Ga:Zn = 2:1)", "defect": "one added H", "series": "Added H atoms in amorphous Ga–Zn oxide (Ga:Zn = 2:1), from site to site", "method": "Plane-wave PAW DFT in our DFT code, at the one k-point (¼, ¼, ¼) and at the film's own fixed lattice. r²SCAN found the structures, with the middle of a smooth cutoff at 330 eV in the searches and then at 540 eV. HSE06, DD-PBE0 and HISS are single points at those structures, at 510 eV. DD-PBE0 has 1/ε∞ = 0.313 of exact exchange, by the film's calculated ε∞, and HISS is a double range-separated hybrid. An even number of electrons was relaxed without spin, and then tested for a lower magnetic state in r²SCAN, but in the hybrids only at saddles with a narrow gap. \"HSE06, relaxed\" is no single point, but has each structure converged again in HSE06. At each charge DFT relaxed starting structures about the site, and for a full shell that stayed there a learned potential proposed more. The lowest form at the site was taken, which needn't be the lowest in the cell. Where hops were searched, it then settled, step by step, into any lower minimum that it reaches with its electrons kept, either over less than 0.2 eV or, if that minimum is no hop away, by a way no higher than its lowest hop. Values are for the settled form unless they say otherwise. H was searched throughout one sphere, of radius 3.5 Å about an O, so its forms lie at different places. At +1 it's a hydroxyl. At −1 it was searched as H⁻ on metal, and separately as a hydroxyl beside two electrons that metals trap within 4.2 Å of the H, and a level takes the lower of those in each method unless it says otherwise. That second search mostly began by drawing two metals together as the O between them made way. It had no learned potential, hops or settling, so how fast its form arises is unknown, and charge 0 wasn't started from it. A formation energy has the Fermi level at the conduction edge, counts O from ½O₂ and H from ½H₂ at rest, and has Kumagai and Oba's correction for a charge's images. A level (q/q′) is the Fermi level at which those charges tie. Levels are counted from the same method's conduction edge in the perfect cell, with its atoms at rest, so a negative one is in the gap and a positive one in the band. That edge is at Γ, from a 2×2×2 mesh. Electrons that spread over more than a quarter of the atoms are the band's, and give no value. Atoms' shares and charges, lengths and harmonic wavenumbers are r²SCAN's. A free energy adds the ideal gas and three modes for each atom that comes or goes, and no other change in the film's vibrations or edges. To see whether the glass itself had relaxed, each full shell's form was undone, with any missing O put back in the best of up to 25 holes. A form one hop away wasn't, and may include such a gain. It's the end of one of the lowest few hops, and others may end lower. In, Ga and Zn count as bonded to O within 2.65, 2.35 and 2.5 Å, and to H within 2.45, 2.2 and 2.25. A bond to O is broken or made if it passes that by 0.15 Å on both sides. Coordinates are in Å from the O, the vacant site, the H or the middle of two H.", "film's_making": "The film is modelled by 8 cubic, periodic and stoichiometric cells of 168 atoms, with no surface and no hydrogen of their own. A learned potential cooled each from a melt, at 10 K/ps from 1,900 to 700 K, at no pressure. r²SCAN relaxed the cells to zero pressure, though a cube keeps a shear stress of about 1 GPa, and aged them: it put a vacancy (neutral, and +2) or a proton at each O, or a hydride beside each metal atom, relaxed, undid that and relaxed again, and kept any form that was over 0.04 eV lower with no O–O or metal–metal bond. A wider search can still find lower ones. A sputtered or ALD film isn't made so, and its structure may differ.", "known_errors": "At 34 sites r²SCAN's search was repeated with twice the effort and another seed. Of their 60 forms, 49 kept their energy within 0.05 eV. Seven came out lower, by up to 0.4 eV (about 30% of r²SCAN's gap), and four higher, by up to 0.75. Forms in five compositions were relaxed again in cells eight times as large, in r²SCAN at the lower cutoff and with no new search. Some bare vacancies then gave their electrons to the band, and fell by 0.4 to 1.5 eV (30% of r²SCAN's gap or more), so the small cell can hold forms that a film wouldn't. They were all three neutral ones whose filled level lay within 0.3 eV of the conduction edge, three of 13 from there to 0.7, and seven of nine at +1 within 0.6, but none of 13 deeper forms. With electrons kept at the defect, 39 levels moved by 0.05 eV (root mean square; 4% of that gap), and 81 formation energies by 0.06, but 20 others, in which more than five atoms move over 0.5 Å, by 0.18 (15%). At the same structures, 16 r²SCAN levels differed in VASP by 0.04 eV, and 40 formation energies by 0.07 (root mean squares; 3 and 5% of the gap). From each method's conduction edge, 29 levels lay on average 0.57 eV higher in r²SCAN than in the RPA with G₀W₀'s edge, and 0.40 higher in HSE06 (19 and 14% of G₀W₀'s gap). DD-PBE0's and HISS's differed from the RPA's by 2 and 5% of it (root mean squares), though their gaps are 17% wider. Those tests were made before the hydroxyl was searched at −1. With about twice the starts its energy stayed within 0.05 eV at 17 of 24 sites, fell at six, by up to 0.3 eV (about 25% of r²SCAN's gap), and rose at one, by 0.4. A site then also starts from the whole cell's other minima, which lowered about one in eight, by a median of 0.3 eV and up to 1.2. Others may be missed by as much. In cells eight times as large, 20 forms with two electrons trapped beside one H were relaxed again too. Five of the nine whose filled level lay over r²SCAN's conduction edge or within 0.3 eV of it gave them to the band, but none of 11 deeper ones. With their electrons kept, their levels moved by 0.05 eV (root mean square; 3% of r²SCAN's gap). With the hydroxyl, 13 r²SCAN levels differed in VASP by 0.02 eV (2% of the gap), and 11 lay on average 0.57 eV over the RPA's, HSE06's 0.36 over, DD-PBE0's 0.04 under and HISS's 0.06 over (19, 12, 1 and 2% of G₀W₀'s gap). The correction for images puts its whole charge at the H, which by a model of two point charges lowers its level by about 0.02 eV.", "lab_check": "We found no measured thermodynamic level or formation energy of this defect in an amorphous film, so those and their trends with composition are unchecked. r²SCAN and HSE06 make H a shallow donor in crystalline ZnO, In₂O₃ and β-Ga₂O₃, as H or muonium is observed to be, while DD-PBE0 and HISS put its (+1/−1) level 0.3 eV under β-Ga₂O₃'s conduction edge. In dense amorphous InGaZnO₄ each method makes the lowest H⁺ stabler than the lowest H⁻ up to the conduction edge, in all eight cells, and in HSE06 no neutral atom was stable at any of 58 sites, as measured carriers and muons imply. A hydroxyl beside two trapped electrons, which was searched after that check, is stabler than the cell's lowest H⁺ at the edge in one of them in DD-PBE0 and HISS, and in none in r²SCAN or HSE06. With no bar set, H⁻'s filled level there (at the 50 or so sites where it stood out from the valence band) was on average 27% shallower in HSE06 than a measured state that grows with H but may be OH's, and 3 to 6% deeper in HISS and DD-PBE0. Five of hydrogen's harmonic wavenumbers in crystalline ZnO and In₂O₃ were 5.3% from measured ones in r²SCAN (root mean square, with the stretches' anharmonicity taken out), which just misses our bar of 5%. HSE06's gap of amorphous InGaZnO₄ is 21% under measured ones, and DD-PBE0's and HISS's are 8 to 9% over.", "cell": {"atoms": "Ga48 Zn24 O96", "side_Å": 12.77, "film's_density_g/cm³": 5.08}, "site": "cell 2, site 156, an O that was chosen at random, apart from its cell's others", "cell's_gap_eV": {"r²SCAN": 1.55, "HSE06": 2.74, "DD-PBE0": 4.08, "HISS": 3.7, "HSE06, relaxed": 2.79}, "calculated_static_permittivity_in_the_correction": 10.4, "charges": [{"charge": "+1", "starting_structures": "62, of which 17 went to another place or bonding", "hydrogen_is": "a hydroxyl", "hydrogen": [{"nearest_O_Å": 1.0, "next_O_Å": 1.75, "between_those_O_Å": 2.73, "nearest_O's_metals": "Ga at 1.95 Å (5 O), Zn at 2.10 Å (4 O), Zn at 2.10 Å (5 O)", "Bader_charge_e": 0.63}], "from_the_chosen_site_Å": 3.96, "film's_change": {"furthest_move": "O by 0.32 Å"}, "atoms_within_3.5_Å_xyz": "H 0.00 0.00 0.00; O -0.86 -0.11 -0.51; O 1.29 0.01 1.18; Ga -0.26 -1.04 -2.12; Zn -1.72 1.79 -0.31; O -0.14 2.45 0.61; O 1.53 -0.46 -1.98; Zn -1.78 -1.78 0.39; Ga 0.48 1.59 2.16; Ga 0.80 -1.51 2.16; O -0.60 -2.58 1.66; O -0.74 -2.69 -1.46; O -0.42 -0.01 3.18; Ga 3.11 0.86 0.95; Ga 2.22 1.23 -2.26", "H's_wavenumbers_cm⁻¹": [3054, 1189, 1034], "formation_energy_eV": {"r²SCAN": -0.23, "HSE06": 0.04, "DD-PBE0": 0.59, "HISS": 0.45, "HSE06, relaxed": 0.06}, "of_which_the_images'_correction_in_r²SCAN_eV": 0.15, "to_add_for_a_free_energy_eV": {"for its H, against 0.05 bar of H₂": {"100 °C": 0.45}}}, {"charge": "0", "searched_without": "any start from the hydroxyl beside trapped electrons, which with one electron may be a form too, and the lowest", "starting_structures": "2, of which 1 trapped their charge elsewhere in the film and 1 gave electrons to the conduction band", "no_form": "r²SCAN found none here, and the hybrids weren't tried."}, {"charge": "−1", "searched_as": "H⁻ on metal", "starting_structures": "45, of which 12 went to another place or bonding and 5 gave electrons to the conduction band", "hydrogen_is": "H on metal", "hydrogen": [{"nearest_O_Å": 2.421, "its_metals": "Ga at 1.58 Å (3 O), Ga at 1.86 Å (4 O)", "Bader_charge_e": -0.46}], "from_the_chosen_site_Å": 2.92, "film's_change": {"furthest_move": "O by 1.47 Å", "move_over_0.5_Å": "2 O", "bonds_broken": "1 Ga–O and 1 Zn–O", "bonds_made": "2 Ga–O and 1 Zn–O"}, "atoms_within_3.5_Å_xyz": "H 0.00 0.00 0.00; Ga 1.31 0.83 0.29; Ga -1.81 0.44 -0.02; O -1.12 2.13 -0.27; O -1.81 -0.63 1.51; O 2.38 -0.64 -0.18; O -0.02 -2.58 0.15; Ga 1.35 -2.01 -0.93; Zn -0.24 -1.82 1.94; O -2.28 -0.90 -1.30; O 1.24 -0.69 2.48; O 0.44 -1.46 -2.46; O 1.88 1.81 -1.28; O 1.54 2.28 1.37; Zn 0.53 1.65 -2.69", "H's_wavenumbers_cm⁻¹": [1910, 1068, 607], "formation_energy_eV": {"r²SCAN": 0.56, "HSE06": 0.36, "DD-PBE0": -0.2, "HISS": 0.01, "HSE06, relaxed": 0.33}, "of_which_the_images'_correction_in_r²SCAN_eV": 0.11, "to_add_for_a_free_energy_eV": {"for its H, against 0.05 bar of H₂": {"100 °C": 0.34}}}, {"charge": "−1", "searched_as": "a hydroxyl beside two trapped electrons", "starting_structures": "85, of which 11 gave electrons to the conduction band and 19 went to another place or bonding, but the structure given came from the searches for H⁻ and its hops", "hydrogen_is": "a hydroxyl", "hydrogen": [{"nearest_O_Å": 1.01, "next_O_Å": 1.61, "between_those_O_Å": 2.62, "nearest_O's_metals": "Ga at 2.10 Å (5 O), Ga at 2.10 Å (3 O), Ga at 2.13 Å (5 O)", "Bader_charge_e": 0.61}], "trapped_electrons": {"of_the_highest_filled_level": "Ga with 3 O has 19% (and gains 0.62 e), Ga with 3 O has 18% (and gains 0.59 e)", "closest_of_those_metals": "Ga–Ga at 2.38 Å, against 3.33 in the perfect film"}, "from_the_chosen_site_Å": 2.79, "film's_change": {"furthest_move": "O by 1.67 Å", "move_over_0.5_Å": "2 O and 1 Ga", "bonds_broken": "2 Ga–O and 1 Zn–O", "bonds_made": "2 Ga–O and 1 Zn–O"}, "atoms_within_3.5_Å_xyz": "H 0.00 0.00 0.00; O -0.21 -0.75 0.64; O 0.47 1.29 -0.85; Ga 0.82 0.21 2.20; Ga 0.50 -2.21 -0.69; O -0.20 -1.22 -2.11; Ga -0.53 2.41 0.40; Ga -2.33 -0.55 0.75; O -1.87 1.27 1.22; Ga -0.01 0.59 -2.55; O 0.54 2.02 1.89; Zn 2.40 1.50 -0.63; O 2.34 -1.71 -0.42", "H's_wavenumbers_cm⁻¹": [2846, 1269, 1132], "trapped_electrons'_Kohn–Sham_level_eV": {"r²SCAN": -1.24, "HSE06": -2.06, "DD-PBE0": -3.26, "HISS": -2.74, "HSE06, relaxed": -2.06}, "formation_energy_eV": {"r²SCAN": 0.69, "HSE06": 0.43, "DD-PBE0": -0.1, "HISS": 0.14, "HSE06, relaxed": 0.4}, "of_which_the_images'_correction_in_r²SCAN_eV": 0.13, "to_add_for_a_free_energy_eV": {"for its H, against 0.05 bar of H₂": {"100 °C": 0.44}}, "relaxed_at_+1,_in_r²SCAN_at_the_lower_cutoff": {"over_the_form_given_at_+1_eV": 0.78, "film's_furthest_atom_from_its_first_place_Å": 0.3}}], "level_(+1/−1)_from_the_conduction_edge_eV": {"r²SCAN": 0.39, "HSE06": 0.16, "DD-PBE0": -0.4, "HISS": -0.22, "HSE06, relaxed": 0.13}, "that_level_with_each_form_at_−1_eV": {"searched as H⁻ on metal": {"r²SCAN": 0.39, "HSE06": 0.16, "DD-PBE0": -0.4, "HISS": -0.22, "HSE06, relaxed": 0.13}, "searched as a hydroxyl beside two trapped electrons": {"r²SCAN": 0.46, "HSE06": 0.19, "DD-PBE0": -0.35, "HISS": -0.15, "HSE06, relaxed": 0.17}}, "stable_charge_at_the_conduction_edge,_before_any_hop": {"r²SCAN": "+1", "HSE06": "+1", "DD-PBE0": "−1", "HISS": "−1", "HSE06, relaxed": "+1"}, "those_methods_agree_on_it": false, "notes": ["At charge +1, it settled outside the places or the bonding that were searched, and the values are for where it went."], "note_on_the_runs": "A run of rough relaxations has up to four, with the time of all and the steps of the longest.", "run_times": ["rough r²SCAN relaxations of a search, in our DFT code, 58 runs (168 to 169 atoms): 57 to 2,218 s each on 4 vCPUs (AMD EPYC, AMD EPYC 9755, Intel Xeon).", "relaxations with a learned potential, and not DFT, 2 runs (169 atoms): 5 s each on one shared H100.", "r²SCAN relaxation and single point, in our DFT code, 4 runs (168 to 169 atoms): 152 to 341 s each on 8 vCPUs (AMD EPYC, AMD EPYC 9755, Intel Xeon).", "single points in HSE06, DD-PBE0, HISS, with the search for lower states, in our DFT code, 2 runs (169 atoms): 37 to 52 s each on one H100.", "HSE06 relaxation and single point, in our DFT code, 2 runs (169 atoms): 20 to 21 s each on one H100.", "r²SCAN force constants by finite differences, in our DFT code, 3 runs (169 atoms): 179 to 756 s each on 8 vCPUs (AMD EPYC, AMD EPYC 9755).", "the molecule H₂ in each method, in our DFT code (2 atoms): 56 s on one H200.", "single points in HSE06, DD-PBE0, HISS, with the search for lower states, in our DFT code, 2 runs (168 to 169 atoms): 668 to 1,977 s each on 16 vCPUs (AMD EPYC, Intel Xeon).", "HSE06 relaxation and single point, in our DFT code, 2 runs (168 to 169 atoms): 327 to 863 s each on 16 vCPUs (AMD EPYC, AMD EPYC 9755).", "single points in r²SCAN, HSE06, DD-PBE0, HISS, with the search for lower states, in our DFT code (168 atoms): 2,506 s on 32 vCPUs (AMD EPYC).", "single points in HSE06, with the search for lower states, in our DFT code (168 atoms): 42 s on one H100."]}